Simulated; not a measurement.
{"formula": "SrRh4Ge6", "space_group": "I-42m", "property": "plasma frequency and Fermi velocity", "method": {"name": "r²SCAN", "program": "The DFT code and BoltzTraP2 26.3.1", "known_error": "In our tests on 28 metals, its plasma frequencies missed the measured ones by 13% in the median and were mostly too high, most of all in the magnets Fe and FeSn, at 1.7 and 2.6 times the measured."}, "notes": ["BoltzTraP2 interpolated the bands from 102 irreducible k-points. The sums over the Fermi surface are at 300 K, without spin–orbit coupling. The plasma frequency is Drude's, unscreened. All electrons are taken to have one mean free path λ, which isn't calculated. Correlations that make electrons heavier are left out."], "values": {"plasma_frequency_eV": 2.81, "rms_fermi_velocity_1e5_m_per_s": 5.44, "resistivity_times_mean_free_path_1e-16_ohm_m2": 36.9, "lowest_plasma_frequency_eV": 1.25, "highest_plasma_frequency_eV": 3.33, "resistivity_times_mean_free_path_along_best_axis_1e-16_ohm_m2": 26.9, "resistivity_times_mean_free_path_along_worst_axis_1e-16_ohm_m2": 142}, "structure": {"cell": {"a": 6.625, "c": 8.964}, "sites": [["Sr", "2a", 0, 0, 0], ["Rh", "8i", 0.1755, 0.1755, 0.4109], ["Ge", "4c", 0, 0.5, 0], ["Ge", "8i", 0.1755, 0.1755, 0.6937]], "relaxed_in": "r²SCAN", "starting_structure": "a calculated one from the Open Quantum Materials Database"}, "ground_state": {"method": "r²SCAN", "program": "dft", "energy_above_hull_meV_per_atom": 35, "magnetic_order": "none"}, "notes_on_the_results": {"notes": ["The plasma frequency is 3.33 eV in the ab plane and 1.25 along c, with a root mean square of 2.81. On their own k-mesh, these sums have 0.18 states per eV and atom at the Fermi level.", "The resistivity times λ is 26.9 × 10⁻¹⁶ Ω m² in the ab plane and 142 along c, with a harmonic mean of 36.9."]}, "run_times": {"this_property": ["r²SCAN single point with band energies (11 atoms, 6×6×6 k-mesh, bands at 40 k-points): 24 s on 4 vCPUs (AMD EPYC).", "r²SCAN single point with band energies, 2 runs (11 atoms, 6×6×6 k-mesh): 14 s (bands at 102 k-points) and 41 s (bands at 320 k-points) on 16 vCPUs (AMD EPYC).", "BoltzTraP2, band interpolation and Boltzmann transport, 2 runs (11 atoms): 4 s (3 bands, 40 irreducible k-points) and 4 s (4 bands, 102 irreducible k-points) on 4 vCPUs (AMD EPYC).", "Together these used 17 vCPU-minutes."]}}